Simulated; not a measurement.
{"formula": "CaInF5", "space_group": "C2/c", "property": "point defect", "of": {"defect": "interstitial F"}, "method": {"name": "HSE06 supercell at one k-point, with the atoms held where r²SCAN left them after a search in PBEsol, and corrected for its size", "program": "VASP 6.6.1, with our DFT code for the band gap and the permittivities, and pydefect 0.10.1 for the correction"}, "notes": ["Charges from +1 to −1 were calculated, in a supercell of 70 atoms whose images lie 10.4 Å apart. There, at one mean-value k-point, away from Γ, VASP relaxed ten defect structures with PBEsol, and then, with r²SCAN, the best at each charge that the defect held. A relaxation stops, often at its first step in the second functional, once it is predicted to gain under 4 meV more in the first or 8 meV in the second, and that gain is counted. One that runs out of steps may have up to 50 meV left. The size correction (after Kumagai and Oba) uses a static permittivity of 4.7 to 9.2 by axis.", "Each charge's spin was chosen at a k-point that splits degenerate levels, and in PBEsol unless another came close there, so a higher one may be the true one. Only its likeliest places were calculated, so a lower one may have been missed. Only the nearest neighbours are listed, so longer bonds may be left out.", "The remaining notes are on the crystal's structure and ground state.", "The gap of a halide in r²SCAN is typically 25 to 35% too narrow, by our tests."], "caution": "Some of these results are doubtful; see the notes after them.", "values": {"host_band_gap_eV": 7.37, "stable_charges": [1, 0, -1], "transition_levels": [{"charges": "+1/0", "above_valence_band_eV": 0.85, "below_conduction_band_eV": 6.52}, {"charges": "0/-1", "above_valence_band_eV": 1.9, "below_conduction_band_eV": 5.47}]}, "structure": {"cell": {"a": 9.325, "b": 6.735, "c": 7.945, "beta": 115.2}, "sites": [["Ca", "4e", 0, 0.4613, 0.25], ["In", "4a", 0, 0, 0], ["F", "4e", 0, 0.1044, 0.25], ["F", "8f", 0.0122, 0.3052, 0.9661], ["F", "8f", 0.2397, 0.025, 0.6255]], "relaxed_in": "r²SCAN", "starting_structure": "a calculated one, made by putting other elements into a structure from the Materials Project or the Crystallography Open Database and relaxing it with the learned potential PET-OMat"}, "ground_state": {"method": "r²SCAN", "program": "our DFT code", "energy_above_hull_meV_per_atom": 32, "magnetic_order": "none"}, "notes_on_the_results": {"notes": ["VASP then ran HSE06 on three of the defect's structures and on the perfect cell, with the atoms held. Those are the states that were stable in r²SCAN or might become so, and the hybrid hasn't tested any other charge. The valence-band top is the perfect cell's highest level, moved by r²SCAN's step from its k-point to the true top, and the gap of 7.4 eV is HSE06's by our DFT code.", "As the Fermi level rises through the gap, the defect's charge goes from +1 to 0, then −1. (+1/0) lies 0.85 eV above the valence-band top and 6.52 eV below the conduction-band bottom. (0/−1) lies 1.90 eV above the valence-band top and 5.47 eV below the conduction-band bottom.", "Counting from the valence-band top, the study from r²SCAN's energies, in the same gap, has (+1/0) at 1.06 eV; (0/−1) at 1.91 eV.", "At a charge of −1, it has 2 In at 2.20 Å, 1 Ca at 2.36 Å and 3 F at 2.41 to 2.49 Å. At a charge of 0, with one unpaired electron and 69% of the atoms' spin on one F, it has 2 F at 2.14 Å and 1 Ca at 2.36 Å, and one F atom has moved 0.8 Å off its site. At a charge of +1, it has 2 F at 1.72 Å, and one F atom has moved 0.7 Å off its site.", "At a charge of +1, HSE06 leaves a force of 0.9 eV/Å, net of any in the perfect cell, on an atom, so that state might gain up to some tenths of an eV by relaxing.", "In the study in r²SCAN, the last hole at a charge of +1 is bound hardly more deeply, if at all, than one that traps itself in the perfect crystal, which gains 1.83 eV with its self-interaction avoided. So it may belong or pass to the host, and that charge may not be stable. HSE06 often makes so wide a gap too narrow, by a few tenths of an eV or, in the widest, by over 2 eV, so levels may lie further from one edge or both than is given, and one just inside the true gap may be missed.", "Another form of this crystal is 1 meV per atom lower, so this one may be unstable to a distortion that this supercell can't hold."], "on_the_method": {"known_error": "This sort of defect wasn't checked systematically, but donors' levels deeper than 0.1 eV were 0.3 eV from measured ones on average, and anion vacancies' 0.5 eV."}}, "run_times": {"this_property": ["Our DFT code, r²SCAN single point (14 atoms, 48 k-points): 11 s on 4 vCPUs (Intel Xeon).", "Our DFT code, HSE06 single point with band energies (14 atoms, 30 k-points, bands at 2 k-points): 34 s on 16 vCPUs (AMD EPYC).", "Our DFT code, r²SCAN single point with band energies (14 atoms, 98 k-points, bands at 4 k-points): 17 s on 4 vCPUs (Intel Xeon).", "Our DFT code, r²SCAN DFPT Γ-point phonons, permittivity and Born charges with their ground state (14 atoms, 48 k-points, further k-points of its own for the field's response): 26 s on 16 vCPUs (AMD EPYC).", "pydefect, finite-size charge corrections, 13 runs: 2 to 4 s each on 4 vCPUs (Intel Xeon), summing to 31 s.", "Its runs, timed or not, include those on the perfect crystal, and the semilocal search for the defect's structures."]}}